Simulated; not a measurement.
{"formula": "KAuCO3", "space_group": "Ibca", "property": "spin–orbit splittings at the band edges", "method": {"name": "r²SCAN with spin–orbit coupling", "program": "dft", "known_error": "In our tests on 11 semiconductors with no atom heavier than tellurium, r²SCAN's split-off energies were typically 5% under the measured ones (in Carrier and Wei, arXiv:cond-mat/0403409), while its gaps are usually too narrow, and its spin splittings have had only one test against measurement (Sakano et al., arXiv:1205.3005)."}, "notes": ["The bands, and so the gap, were made self-consistent with spin–orbit coupling, with no atom moved.", "The crystal has an inversion, which with time reversal keeps every level twofold, so no band's spins are split.", "Coordinates of k are in the reciprocal axes of the conventional cell.", "The remaining notes are on the crystal's structure and ground state.", "In our tests on compounds of Rh, Ir, Pd, Pt or Au with oxygen or a halogen, the gap in r²SCAN was typically 30 to 50% narrower than HSE06's, which may itself be too wide."], "values": {"r²SCAN_gap_without_the_coupling_eV": 2.25, "r²SCAN_gap_with_the_coupling_eV": 2.16, "valence_top_at": "near k = (0.42, 0, 0.08)", "conduction_bottom_at": "Γ", "valence_spin_splitting_meV": 0, "valence_spin_splitting_coefficient_α_eV_Å": 0, "conduction_spin_splitting_meV": 0, "conduction_spin_splitting_coefficient_α_eV_Å": 0}, "structure": {"cell": {"a": 5.695, "b": 5.96, "c": 20.456}, "sites": [["K", "8e", 0, 0.25, 0.1801], ["Au", "8d", 0.25, 0.1434, 0], ["C", "8e", 0, 0.25, 0.3731], ["O", "8e", 0, 0.25, 0.3109], ["O", "16f", 0.1529, 0.1258, 0.9029]], "relaxed_in": "r²SCAN", "starting_structure": "a guess, made by putting other elements into another crystal's structure, and relaxing or resizing it with learned potentials"}, "ground_state": {"method": "r²SCAN", "program": "dft", "energy_above_hull_meV_per_atom": 0, "magnetic_order": "none"}, "notes_on_the_results": {"notes": ["Without the coupling, neither edge is a threefold level that lies clear of the other bands, so no split-off energy is given."]}, "run_times": {"this_property": ["r²SCAN+SOC single point with band energies (24 atoms, 32 k-points, with a search for the band edges over many further k-points): 21 s on 16 vCPUs (AMD EPYC)."]}}